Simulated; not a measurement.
{"formula": "WFeSn", "space_group": "F-43m", "property": "band gap under pressure", "method": {"name": "r²SCAN, from cells of slightly less and more volume with the shape and atoms relaxed, at 0 K", "program": "dft", "known_error": "In our tests of r²SCAN on nine mostly stiff crystals without moments, the gap's dE/d ln V was on average 1.0 eV from the measured one and its dE/dP 7 meV per GPa, though a soft crystal's error per GPa can be many times that."}, "notes": ["The slopes leave out spin–orbit coupling, which can change them.", "The remaining notes are on the crystal's structure and ground state.", "In an intermetallic compound, boride, carbide or silicide of a transition metal, the gap in r²SCAN can be too wide as well as too narrow."], "caution": "Some of these results are doubtful; see the notes after them.", "values": {"gap_slope_with_pressure_meV_per_GPa": 0.9, "gap_slope_with_log_volume_eV": -0.18, "least_direct_gap_slope_with_log_volume_eV": -1.99, "hydrostatic_bulk_modulus_GPa": 203}, "structure": {"cell": {"a": 5.844}, "sites": [["W", "4a", 0, 0, 0], ["Fe", "4c", 0.25, 0.25, 0.25], ["Sn", "4b", 0.5, 0.5, 0.5]], "relaxed_in": "r²SCAN", "starting_structure": "a calculated one from the Open Quantum Materials Database"}, "ground_state": {"method": "r²SCAN", "program": "dft", "energy_above_hull_meV_per_atom": 326, "band_gap_eV": 0.4, "band_gap_with_spin_orbit_eV": 0.39, "magnetic_order": "none"}, "notes_on_the_results": {"notes": ["With 1% less and more volume (steps of 0.01 in ln V), and the shape and atoms relaxed, the pressure changes by +2.08 and −1.99 GPa, which is a bulk modulus of 203 GPa.", "The r²SCAN gap changes by +2 meV when squeezed and by −2 meV when stretched, so dE/d ln V is −0.18 eV and dE/dP is 0.9 meV per GPa.", "The least direct gap changes by +20 meV when squeezed and by −20 meV when stretched, so its dE/d ln V is −1.99 eV and its dE/dP is 9.8 meV per GPa.", "A slope of under 1 eV in the volume is within the method's error, so even its sign is unsure."]}, "run_times": {"this_property": ["r²SCAN relaxation in a fixed cell, 3 runs (3 atoms, 9×9×9 k-mesh, 1 step): 6 to 7 s each on 4 vCPUs (Intel Xeon), summing to 20 s.", "r²SCAN single point with band energies, 3 runs (3 atoms, 432 k-points, bands at 34 k-points): 6 s each on 4 vCPUs (Intel Xeon), summing to 18 s.", "Together these used 2.5 vCPU-minutes."]}}